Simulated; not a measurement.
{"formula": "Ag2In2Te3S", "space_group": "C2", "property": "surface energy and band edges", "of": {"face": "(1 1 0)", "terminations": ["Ag, with Te at 0.49 Å beneath it as cut", "Te, with In at 0.82 Å beneath it as cut"]}, "method": {"name": "r²SCAN+rVV10 on a slab, with HSE06 for the band edges that are marked so", "program": "dft", "known_error": "In our tests on ten faces, ionisation energies were on average 0.4 eV off in HSE06 and 0.8 in r²SCAN, and up to 1.1 and 1.7 too low (MgO), and seven faces' affinities 0.3 and 0.4 eV off on average, and up to 0.9 and 1.2; the surface energy is untested."}, "notes": ["The cut breaks 6.9 Ag–Te (2.77 to 2.81 Å) and 2.3 In–Te (2.79 Å) bonds per nm², for the two new faces together.", "The slab's two sides differ, so its energy and stress are their means, and any pair of numbers is in the order of the terminations.", "The slab is bare and stoichiometric. A learned potential (PET-OMat) chose its cut and starting positions, from which r²SCAN+rVV10 relaxed it, with its middle held. A reconstruction may have been missed.", "The remaining notes are on the crystal's structure and ground state.", "r²SCAN+rVV10 puts Cu's and Ag's filled d levels too high, so such a compound's gap is typically 0.6 to 1.1 eV too narrow, and can close.", "With spin–orbit coupling a gap in r²SCAN+rVV10 is usually too narrow, so it needn't be nearer the real one than the gap without."], "caution": "Some of these results are doubtful; see the notes after them.", "values": {"mean_surface_energy_J_per_m2": 0.4, "ionisation_energy_eV": [5.3, 5.28], "electron_affinity_eV": [4.7, 4.68], "ionisation_energy_hse06_eV": [5.58, 5.56], "electron_affinity_hse06_eV": [4.52, 4.49], "mean_tensile_surface_stress_averaged_over_directions_N_per_m": 0.4, "outer_atoms_move_out_from_slab_middle_A": [{"Ag": -1.02}, {"Te": -0.15}]}, "structure": {"cell": {"a": 13.753, "b": 6.366, "c": 6.272, "beta": 116.12}, "sites": [["Ag", "4c", 0.1113, 0, 0.8247], ["In", "4c", 0.1216, 0.4691, 0.3816], ["Te", "2a", 0, 0.735, 0], ["Te", "4c", 0.248, 0.2225, 0.2353], ["S", "2b", 0, 0.2532, 0.5]], "relaxed_in": "r²SCAN+rVV10", "starting_structure": "a calculated one, made by putting other elements into a structure from the Materials Project or the Crystallography Open Database and relaxing it with the learned potential PET-OMat", "slab": {"atoms": 32, "thickness_A": 22.6, "surface_cell": {"a": 6.27, "b": 7.58, "gamma": 113.5}}}, "ground_state": {"method": "r²SCAN+rVV10", "program": "dft", "energy_above_hull_meV_per_atom": 22, "magnetic_order": "none"}, "notes_on_the_results": {"notes": ["Relaxing moves Ag atoms by up to 1.3 Å, so the values are of a face that has rearranged, and may no longer end as it was cut.", "The values leave out spin–orbit coupling, which takes the crystal's gap from 0.60 to 0.49 eV, and can move both band edges.", "Another cut of this face gives 0.43 J/m², as the mean of its two sides."]}, "run_times": {"this_property": ["The learned potential PET-OMat, first guess at the structure, which DFT may not use (8 atoms): 19 s on 4 vCPUs (Intel Xeon).", "The learned potential PET-OMat, screening and relaxations of candidate slabs, 3 runs (at most 128 atoms): from 40 s (1 face) to 4.5 min (15 faces) on 16 vCPUs, summing to 6.9 min.", "r²SCAN+rVV10 single point, 20 runs: from 18 s (24 atoms, 9 k-points, cell with vacuum) to 1.9 min (64 atoms, 15 k-points, cell with vacuum) on 16 vCPUs (AMD EPYC), summing to 13 min.", "r²SCAN+rVV10 single point, 3 runs (8 atoms): from 30 s (140 k-points) to 39 s (120 k-points) on 4 vCPUs (AMD EPYC), summing to 1.8 min.", "r²SCAN+rVV10 relaxation in a fixed cell, 10 runs (cell with vacuum): from 45 s (24 atoms, 12 k-points, 6 steps) to 3.4 min (64 atoms, 8 k-points, 8 steps) on 16 vCPUs (AMD EPYC), summing to 14 min.", "r²SCAN+rVV10 single point with band energies, 5 runs (cell with vacuum): from 66 s (32 atoms, 20 k-points, bands at 20 k-points) to 3.1 min (64 atoms, 15 k-points, bands at 14 k-points) on 16 vCPUs (AMD EPYC), summing to 7.9 min.", "r²SCAN+rVV10 single point with band energies, 2 runs (8 atoms, bands at 1 k-point): 17 s (60 k-points) and 18 s (75 k-points) on 4 vCPUs (AMD EPYC).", "HSE06 single point with band energies (8 atoms, 60 k-points, bands at 1 k-point): 43 s on 16 vCPUs (AMD EPYC).", "HSE06 single point, 5 runs: from 1.9 min (8 atoms, 60 k-points) to 17 min (24 atoms, 9 k-points, cell with vacuum) on 16 vCPUs (AMD EPYC), summing to 57 min.", "HSE06 single point (48 atoms, 6 k-points, cell with vacuum): 3.3 h on 32 vCPUs (AMD EPYC).", "Together these used 132 vCPU-hours.", "These runs were for 5 cuts of its faces together."]}}